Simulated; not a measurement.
{"formula": "CsTaSiS5", "space_group": "P-1", "property": "relaxed structure and formation energy", "method": {"name": "r²SCAN+rVV10", "program": "dft"}, "notes": ["A learned potential took the relaxation's first steps, and DFT finished it. No distortion of lower symmetry was looked for, except any that an order of spins or orbitals brings, so the crystal may be unstable against one.", "The values with spin–orbit coupling rest on a further run, with no atom moved. All the others leave it out.", "The hull is built from a list of measured and predicted phases of these elements, in the same method. Most of those were relaxed by a learned potential and then loosely by DFT, which in a few left the potential's cell as it was.", "In our tests the cohesive energies of 22 transition metals missed by 0.4 eV per atom on average, and a compound carries its elements' errors in proportion.", "A label such as S1 counts that element's sites, in the structure's order.", "The formation energy is relative to bcc Cs, bcc Ta, diamond Si and orthorhombic S₈.", "Our list of phases has no other structure of this formula, so none was compared.", "The gap in r²SCAN+rVV10 is typically 20 to 30% too narrow, by our tests."], "structure": {"cell": {"a": 6.984, "b": 7.14, "c": 9.317, "alpha": 113.43, "beta": 90, "gamma": 106.1}, "sites": [["Cs", "2i", 0.0948, 0.3217, 0.1793], ["Ta", "2i", 0.2611, 0.0326, 0.5052], ["Si", "2i", 0.4796, 0.9275, 0.123], ["S", "2i", 0.0682, 0.2607, 0.5337], ["S", "2i", 0.2019, 0.8503, 0.2073], ["S", "2i", 0.2901, 0.1585, 0.7972], ["S", "2i", 0.4275, 0.7534, 0.8687], ["S", "2i", 0.4249, 0.755, 0.5044]], "relaxed_in": "r²SCAN+rVV10", "before_relaxation": {"source": "a calculated one from the Open Quantum Materials Database", "space_group": "P-1", "cell": {"a": 7.004, "b": 7.482, "c": 9.362, "alpha": 112.45, "beta": 90.41, "gamma": 105.65}, "sites": [["Cs", "2i", 0.1068, 0.3399, 0.1853], ["Ta", "2i", 0.26, 0.0289, 0.5045], ["Si", "2i", 0.4785, 0.9315, 0.1254], ["S", "2i", 0.0651, 0.2483, 0.5321], ["S", "2i", 0.2003, 0.8565, 0.2085], ["S", "2i", 0.2943, 0.1584, 0.7951], ["S", "2i", 0.426, 0.7666, 0.8724], ["S", "2i", 0.4271, 0.771, 0.513]]}}, "values": {"formation_energy_eV_per_atom": -1.169, "energy_above_hull_meV_per_atom": 0, "cohesive_energy_eV_per_atom": 4.83, "band_gap_eV": 1.18, "gap_is_direct": true, "least_direct_gap_eV": 1.18, "density_g_per_cm3": 4.1, "volume_Å3_per_atom": 25.4, "magnetic_order": "none", "formation_energy_with_spin_orbit_eV_per_atom": -1.167, "band_gap_with_spin_orbit_eV": 1.17, "least_direct_gap_with_spin_orbit_eV": 1.17, "dimensions_of_bonding": 3, "is_polar": false, "nearest_neighbours_Å": {"Si–S": 2.1, "Ta–S": 2.32, "Cs–S": 3.5}, "neighbours": {"Cs": "10 S at 3.50 to 3.81 Å", "Ta": "6 S at 2.32 to 2.56 Å [TaS₆ octahedron, uneven bonds, angles 80 to 101°]", "Si": "4 S at 2.10 to 2.17 Å [SiS₄ tetrahedron, angles 98 to 116°]", "S1": "2 Ta at 2.33 and 2.56 Å (93° apart) and 2 Cs at 3.50 and 3.59 Å", "S2": "1 Si at 2.11 Å, 1 Ta at 2.53 Å (Si–S–Ta 108°) and 3 Cs (1 at 3.54, 1 at 3.72 and 1 at 3.75 Å)", "S3": "1 Si at 2.10 Å, 1 Ta at 2.49 Å (Si–S–Ta 110°) and 2 Cs at 3.67 and 3.81 Å", "S4": "2 Si at 2.16 and 2.17 Å (82° apart) and 2 Cs at 3.52 and 3.54 Å", "S5": "2 Ta at 2.32 and 2.55 Å (92° apart) and 1 Cs at 3.56 Å"}, "shortest_distances_of_other_pairs_Å": {"Si–Si": 2.85, "Ta–Ta": 3.49, "Ta–Si": 3.75}, "lowest_mixture_of_other_formulas": [{"formula": "Cs2Si2S5", "space_group": "C2/c", "share_of_atoms": 0.562, "formation_energy_eV_per_atom": -1.208, "structure_is_by_analogy": true}, {"formula": "TaS3", "space_group": "P2_1/m", "share_of_atoms": 0.25, "formation_energy_eV_per_atom": -0.964, "structure_is_from": "the Materials Project"}, {"formula": "TaS2", "space_group": "P6_3/mmc", "share_of_atoms": 0.188, "formation_energy_eV_per_atom": -1.209, "structure_is_from": "the Materials Project"}], "energy_above_that_mixture_meV_per_atom": -22}, "notes_on_the_results": {"notes": ["Through its 6 S, Ta shares edges with 2 Ta, and corners with 2 Si. Through its 4 S, Si shares an edge with 1 Si, and corners with 2 Ta. That count leaves out Cs.", "No moments survive from a start with parallel spins.", "The band gap is direct, at Γ."], "on_the_method": {"known_error": "On compounds with a large volume per atom in our tests, it missed measured formation enthalpies by 0.06 eV per atom and volumes by 1.7% on average. Its competing phases and elements may have used any of our builds. Put on one zero, their energies agreed within 0.13 meV per atom in nine of ten, but about one magnetic run in fifty ended in another state."}}, "run_times": {"relaxation_and_ground_state": ["The learned potential PET-MAD, first guess at the structure, which DFT may not use (16 atoms): 16 s on 4 vCPUs (Intel Xeon).", "r²SCAN+rVV10 single point, 3 runs (16 atoms): from 13 s (18 k-points) to 22 s (112 k-points) on 4 vCPUs (Intel Xeon 6975P-C), summing to 52 s.", "r²SCAN+rVV10 relaxation (16 atoms, 24 k-points, 9 steps): 29 s on 4 vCPUs (Intel Xeon 6975P-C).", "r²SCAN+rVV10 single point with band energies, 2 runs (16 atoms, 24 k-points): 9 s (bands at 7 k-points) and 26 s (bands at 104 k-points) on 4 vCPUs.", "r²SCAN+rVV10+SOC single point with band energies (16 atoms, 18 k-points, bands at 13 k-points): 3 s on one H100 GPU.", "Together these used 8.8 vCPU-minutes and 3 s of an H100."]}}